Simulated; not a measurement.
{"formula": "SrAu2F8", "space_group": "Pnnm", "property": "refractive index and optical absorption", "method": {"name": "r²SCAN by independent particles, moved to HSE06's gap, without excitons, local fields, phonons or spin–orbit coupling", "program": "dft", "known_error": "In our tests on 54 crystals with direct gaps over 1.2 eV, it missed the refractive index measured below the gap by 3% on average, while Abbe numbers were about a quarter too high, and absorption near the edge was often only half the measured."}, "notes": ["If p, d or f levels of Au form a band edge, spin–orbit coupling mixes them, which can brighten a weak or forbidden transition, though not one that parity forbids, and can shrink the spread between polarisations.", "If this gap lies between the filled and the empty d levels of Au, excitations within that shell can absorb light far below it.", "The onsets share the error of HSE06's gap. In our one test on a compound with trivalent Cu, Ag or Au, the mixed-valent AgO, HSE06's gap was a few tenths of an eV narrower than the measured one, though it often overstates other metals' gaps between d levels.", "Coordinates of k are in the reciprocal axes of the conventional cell.", "The remaining notes are on the crystal's structure and ground state.", "In our tests on compounds of Rh, Ir, Pd, Pt or Au with oxygen or a halogen, the gap in r²SCAN was typically 30 to 50% narrower than HSE06's, which may itself be too wide.", "With spin–orbit coupling a gap in r²SCAN is usually too narrow, so it needn't be nearer the real one than the gap without."], "caution": "Some of these results are doubtful; see the notes after them.", "structure": {"cell": {"a": 5.497, "b": 11.499, "c": 5.823}, "sites": [["Sr", "2a", 0, 0, 0], ["Au", "4g", 0.1814, 0.3028, 0], ["F", "8h", 0.1622, 0.1799, 0.2258], ["F", "8h", 0.1985, 0.4219, 0.2327]], "relaxed_in": "r²SCAN", "starting_structure": "a guess, made by putting other elements into another crystal's structure, and relaxing or resizing it with learned potentials"}, "values": {"refractive_index_at_long_wavelengths": 1.6, "electronic_permittivity": 2.55, "refractive_index_at_589_nm": 1.62, "refractive_index_at_589_nm_by_polarisation": {"along a": 1.46, "along b": 1.7, "along c": 1.67}, "birefringence_at_long_wavelengths": 0.225, "birefringence_at_589_nm": 0.243, "abbe_number": 44, "onset_of_direct_absorption_at_1_per_μm_eV": 4.84, "onset_above_band_gap_eV": 0.1, "onset_of_direct_absorption_at_10_per_μm_eV": 6.74, "direct_absorption_at_589_nm_per_μm": 0, "efficiency_of_an_ideal_solar_cell_0.5_μm_thick_by_direct_absorption_percent": 0.0}, "ground_state": {"method": "r²SCAN", "program": "dft", "energy_above_hull_meV_per_atom": 20, "magnetic_order": "none"}, "notes_on_the_results": {"notes": ["Every transition is moved up by 1.70 eV, which makes the least direct gap 4.76 eV, as in HSE06. That is also its band gap, to within 0.02 eV.", "The transition across r²SCAN's least direct gap, at a point near k = (0, 0, 0.42), is weak: its Kane energy 2|p|²/m is 0.02 eV, as a mean over polarisations (0.00 along a, 0.04 along b and 0.00 along c). That is summed over the 2 transitions within about 0.03 eV of the lowest. No transition at that point up to 3.0 eV higher has a mean Kane energy of 1 eV.", "Some polarisation reaches 1 per μm at 4.78 eV, and at 4.93 eV all of them do, a spread of 0.15 eV. By axis, it is first reached at 4.93 eV along a, 4.78 eV along b and 4.88 eV along c.", "Up to 12 eV, the mean ε₂, smoothed by 0.1 eV, has peaks of 0.30 at 5.1 eV, 0.22 at 5.8 eV, 2.2 at 7.0 eV and 9.4 at 8.0 eV.", "Spin–orbit coupling, which is left out, narrows the least direct gap by 0.16 eV, and may move the onsets by as much.", "In hindsight, the test on AgO probably shows no error of HSE06's.", "The remaining notes are on the crystal's structure and ground state.", "The crystal's relaxation began in space group P2_1/c with 22 atoms in the primitive cell, and ended within 0.03 Å of the higher symmetry of space group Pnnm.", "The crystal lies 20 meV per atom above another structure of this formula, one built by analogy with a form of BaAu₂F₈, in space group I-4."]}, "run_times": {"this_property": ["HSE06 single point with band energies (22 atoms, 18 k-points, bands at 7 k-points): 21 s on 16 vCPUs (AMD EPYC).", "r²SCAN single point with independent-particle optics (22 atoms, 48 k-points, 24-point k-mesh for the optics, 189 bands, k·p interpolation between the k-points): 81 s on 4 vCPUs (AMD EPYC).", "r²SCAN single point with independent-particle optics (22 atoms, 48 k-points, 1 k-point for the optics, 47 empty bands): 33 s on 4 vCPUs (AMD EPYC).", "Together these used 13 vCPU-minutes."]}}